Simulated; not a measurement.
{"formula": "Ga2Te3", "space_group": "I4_1md", "property": "phonon spectrum", "method": {"name": "harmonic phonons by finite displacements in r²SCAN+rVV10", "program": "The DFT code for the forces and phonopy 4.13 for the interpolation, with our own scripts for the force constants and sums", "known_error": "In our tests of r²SCAN on insulators without moments, the highest optical frequency at Γ, without any longitudinal shift, was typically 1.3% from the measured one (91 crystals) and the entropy at 298 K 1.2% (62), with nine in ten within about 6 and 4%, but one soft polar mode was 30% too low."}, "notes": ["The force constants are from frozen waves at 4 distinct wavevectors, on a superlattice that is at least 15 Å across.", "The LO–TO splitting is from Born charges and ε∞ found by perturbation theory with r²SCAN.", "The optical frequencies at Γ are without the shift of the longitudinal modes.", "The sums over the modes are given whether or not the crystal survives to each temperature, and leave out anharmonicity and thermal expansion.", "An instability between the calculated wavevectors could be missed, as could a weak one to a uniform strain.", "The Debye temperature is that of a Debye spectrum with the same mean frequency, and can lie far from the usual one, which rests on the sound waves.", "The dispersion's lines are in the reciprocal axes of the conventional cell, and run from Γ up to the wave that doubles the primitive cell. A point with * is interpolated, which is least sure for the lowest branches, and can make a real mode imaginary. At ζ = 0 the longitudinal modes have their shift for that direction.", "Wavevectors q are in the reciprocal axes of the conventional cell.", "The values leave out spin–orbit coupling.", "The remaining notes are on the crystal's structure and ground state.", "The gap in r²SCAN+rVV10 is typically 20 to 30% too narrow, by our tests.", "With spin–orbit coupling a gap in r²SCAN+rVV10 is usually too narrow, so it needn't be nearer the real one than the gap without."], "values": {"has_imaginary_modes": false, "highest_frequency_cm-1": 261, "optical_frequencies_at_gamma_cm-1": [35, 35, 39, 48, 48, 57, 58, 58, 71, 93, 121, 132, 136, 136, 152, 159, 159, 174, 174, 188, 198, 198, 211, 230, 230, 239, 257], "highest_longitudinal_frequency_at_gamma_cm-1": 261, "frequencies_at_zone_boundary_cm-1": {"q = (1/2, 0, 1/2)": [16, 26, 27, 33, 43, 44, 53, 60, 64, 67, 75, 82, 96, 110, 122, 130, 133, 148, 159, 160, 177, 181, 194, 197, 204, 206, 226, 234, 241, 252], "q = (0, 0, 1)": [20, 20, 35, 35, 46, 46, 49, 49, 64, 64, 81, 81, 118, 118, 127, 127, 135, 135, 157, 157, 180, 180, 192, 192, 210, 210, 223, 223, 244, 244], "q = (1/2, 1/2, 0)": [21, 21, 34, 34, 50, 50, 61, 61, 73, 73, 83, 83, 91, 91, 123, 123, 139, 139, 161, 161, 180, 180, 197, 197, 203, 203, 233, 233, 245, 245]}, "dispersion_cm-1": {"(ζ, 0, 0)": {"ζ = 0": [0, 0, 0, 35, 36, 39, 48, 49, 57, 58, 58, 71, 93, 121, 132, 136, 136, 152, 159, 159, 174, 188, 190, 198, 198, 211, 230, 238, 239, 257], "ζ = 1/2*": [21, 24, 30, 33, 46, 46, 55, 60, 62, 64, 73, 82, 92, 110, 123, 131, 134, 148, 159, 160, 177, 184, 193, 197, 202, 206, 226, 235, 244, 249], "ζ = 1": [20, 20, 35, 35, 46, 46, 49, 49, 64, 64, 81, 81, 118, 118, 127, 127, 135, 135, 157, 157, 180, 180, 192, 192, 210, 210, 223, 223, 244, 244]}, "(ζ, ζ, 0)": {"ζ = 0": [0, 0, 0, 35, 36, 39, 48, 49, 57, 58, 58, 71, 93, 121, 132, 136, 136, 152, 159, 159, 174, 188, 190, 198, 198, 211, 230, 238, 239, 257], "ζ = 1/4*": [16, 26, 26, 36, 44, 46, 50, 58, 61, 65, 70, 71, 90, 113, 124, 131, 138, 149, 160, 161, 176, 185, 192, 200, 200, 206, 233, 234, 241, 253], "ζ = 1/2": [21, 21, 34, 34, 50, 50, 61, 61, 73, 73, 83, 83, 91, 91, 123, 123, 139, 139, 161, 161, 180, 180, 197, 197, 203, 203, 233, 233, 245, 245]}, "(0, 0, ζ)": {"ζ = 0": [0, 0, 0, 35, 35, 39, 48, 48, 57, 58, 58, 71, 94, 121, 133, 136, 136, 152, 159, 159, 174, 174, 198, 198, 203, 211, 230, 230, 239, 261], "ζ = 1/2*": [17, 17, 33, 36, 36, 46, 46, 49, 54, 69, 69, 70, 104, 121, 132, 132, 132, 147, 158, 158, 177, 177, 195, 195, 205, 212, 227, 227, 239, 255], "ζ = 1": [20, 20, 35, 35, 46, 46, 49, 49, 64, 64, 81, 81, 118, 118, 127, 127, 135, 135, 157, 157, 180, 180, 192, 192, 210, 210, 223, 223, 244, 244]}}, "density_of_states": {"bin_width_cm-1": 20, "percent_of_modes": [2, 12, 13, 11, 4, 4, 10, 7, 6, 10, 7, 7, 6]}, "mean_frequency_cm-1": 126, "mean_frequency_by_element_cm-1": {"Ga": 162, "Te": 101}, "debye_temperature_of_the_mean_frequency_K": 241, "widest_gap_cm-1": 13, "branch_groups": [{"branches": 20, "range_cm-1": [0, 161], "kinetic_energy_percent": {"Te": 75, "Ga": 25}}, {"branches": 6, "range_cm-1": [174, 212], "kinetic_energy_percent": {"Ga": 67, "Te": 33}}, {"branches": 4, "range_cm-1": [223, 261], "kinetic_energy_percent": {"Ga": 76, "Te": 24}}], "zero_point_energy_meV_per_atom": 23.3, "vibrational_free_energy_meV_per_atom": {"50 K": 21, "100 K": 14, "200 K": -15, "298 K": -54, "600 K": -220, "1000 K": -500}, "vibrational_entropy_J_per_K_mol_atoms": {"50 K": 9.2, "100 K": 19.6, "200 K": 34.2, "298 K": 43.6, "600 K": 60.6, "1000 K": 73.3}, "isochoric_heat_capacity_J_per_K_mol_atoms": {"50 K": 11.4, "100 K": 18.5, "200 K": 22.9, "298 K": 24.0, "600 K": 24.7, "1000 K": 24.9}, "isochoric_specific_heat_at_298_K_J_per_g_K": 0.23, "mean_on_site_force_constant_N_per_m": {"Ga": 129, "Te": 106}, "rms_displacement_along_one_axis_at_298_K_Å": {"Ga": 0.136, "Te": 0.155}, "rms_displacement_along_one_axis_at_0_K_Å": {"Ga": 0.048, "Te": 0.046}, "rms_displacement_by_axis_at_298_K_Å": {"Ga": {"c": 0.139, "perpendicular to c": 0.135}, "Te": {"c": 0.14, "perpendicular to c": 0.162}}}, "measured": ["Measured on Ga2Te3 (zinc-blende, F-43m): Debye temperature 245 K (polycrystal, from elastic constants, sound velocities).", "Measured on Ga2Te3 (F-43m): heat capacity 129.58 J/(mol K) (298 K).", "Measured on Ga2Te3 (F-43m): heat capacity 25.916 J/(K·mol of atoms) (298 K).", "Measured on Ga2Te3 (F-43m): standard entropy 222.59 J/(mol K) (298 K)."], "structure": {"cell": {"a": 7.691, "c": 11.708}, "sites": [["Ga", "8b", 0, 0.2319, 0], ["Te", "4a", 0, 0, 0.6173], ["Te", "8b", 0, 0.2449, 0.2236]], "relaxed_in": "r²SCAN+rVV10", "starting_structure": "a calculated one from the Alexandria database"}, "ground_state": {"method": "r²SCAN+rVV10", "program": "dft", "energy_above_hull_meV_per_atom": 32, "magnetic_order": "none"}, "notes_on_the_results": {"notes": ["The zone's boundary is listed only where a wave doubles the cell. The softest mode there has 79% of its kinetic energy on Te and 21% on Ga, and moves the atoms mostly perpendicular to c. Te moves furthest.", "The remaining notes are on the crystal's structure and ground state.", "The crystal lies 32 meV per atom above another structure of this formula, one from the Materials Project in space group Cc."]}, "run_times": {"this_property": ["r²SCAN+rVV10 single point (10 atoms, 4×4×4 k-mesh): 15 s on 4 vCPUs (AMD EPYC).", "r²SCAN+rVV10 single point, 41 runs: from 9 s (10 atoms, 4×4×4 k-mesh) to 25 s (20 atoms, 32 k-points) on 16 vCPUs (AMD EPYC), summing to 12 min.", "r²SCAN DFPT permittivity and Born charges with their ground state (10 atoms, 75 k-points, 6×6×6 k-mesh for the density and further k-points of its own for the field's response): 45 s on 16 vCPUs (AMD EPYC).", "phonopy, phonon spectrum and thermal properties from given force constants (10 atoms): 3 s on 4 vCPUs (AMD EPYC).", "phonopy, phonon density of states from given force constants (10 atoms): 2 s on 4 vCPUs (AMD EPYC).", "phonopy, phonon dispersion from given force constants (10 atoms): 2 s on 4 vCPUs (AMD EPYC).", "Together these used 3.3 vCPU-hours."]}}